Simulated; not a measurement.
{"formula": "Ba2Zn", "space_group": "Cmc2_1", "property": "relaxed structure and formation energy", "method": {"name": "r²SCAN", "program": "dft", "known_error": "On alloys and other crystals with few anions or none in our tests, it missed measured formation enthalpies by 0.05 eV per atom and volumes by 1.5% on average. Its competing phases and elements may have used any of our builds. Put on one zero, their energies agreed within 0.13 meV per atom in nine of ten, but about one magnetic run in fifty ended in another state."}, "notes": ["A learned potential took the relaxation's first steps, and DFT finished it. No distortion of lower symmetry was looked for, except any that an order of spins or orbitals brings, so the crystal may be unstable against one.", "The states at the Fermi level are averaged over about 0.1 eV.", "A label such as Ba1 counts that element's sites, in the structure's order."], "structure": {"cell": {"a": 4.357, "b": 15.562, "c": 8.065}, "sites": [["Ba", "4a", 0, 0.0249, 0], ["Ba", "4a", 0, 0.2792, 0.1568], ["Zn", "4a", 0, 0.3881, 0.7822]], "relaxed_in": "r²SCAN", "before_relaxation": {"source": "a calculated one from the Alexandria database", "space_group": "Cmc2_1", "cell": {"a": 4.337, "b": 15.426, "c": 8.144}, "sites": [["Ba", "4a", 0, 0.0254, 0], ["Ba", "4a", 0, 0.2825, 0.1605], ["Zn", "4a", 0, 0.3864, 0.7795]]}}, "values": {"formation_energy_eV_per_atom": null, "energy_above_hull_meV_per_atom": null, "cohesive_energy_eV_per_atom": 1.95, "band_gap_eV": 0.0, "states_at_fermi_level_per_eV_per_atom": 0.74, "unenhanced_sommerfeld_coefficient_mJ_per_K2_per_mol_of_atoms": 1.73, "density_g_per_cm3": 4.13, "volume_Å3_per_atom": 45.57, "magnetic_order": "antiferromagnetic", "kind_of_order_is_decided_in_this_method": true, "net_moment_μB_per_formula_unit": 0.0, "dimensions_of_bonding": 3, "is_polar": true, "nearest_neighbours_Å": {"Ba–Zn": 3.43}, "neighbours": {"Ba1": "4 Zn (2 at 3.43 and 2 at 3.52 Å) and 3 Ba (2 at 4.11 and 1 at 4.15 Å)", "Ba2": "3 Zn (1 at 3.46 and 2 at 3.54 Å) and 3 Ba (1 at 4.15 and 2 at 4.36 Å)", "Zn": "7 Ba at 3.43 to 3.54 Å"}, "lowest_mixture_of_other_formulas": null, "energy_above_that_mixture_meV_per_atom": null}, "notes_on_the_results": {"notes": ["The hull is built from a list of measured and predicted phases of these elements, in the same method. Most of those were relaxed by a learned potential and then loosely by DFT, which in a few left the potential's cell as it was. Unlike the crystal, the competing phases and elements weren't searched for opposed orders of spins that no one atom holds, which could lower some of them.", "The formation energy is relative to bcc Ba and hcp Zn. The magnetic state that is counted for Ba may not be the lowest in this method, and a lower one would raise the formation energy.", "The crystal lies 47 meV per atom above another structure of this formula, one from the Materials Project in space group I4/mmm. That structure has 43.7 Å³ per atom, and is listed with 3 atoms in its primitive cell. On its own mesh of k-points, that structure's gap is zero in r²SCAN. The Materials Project or the COD lists a sample in that space group.", "Each spin is spread over several atoms or lies between them. The spin density's absolute value adds up to 0.96 μB per formula unit, and the moments within atomic spheres, without their signs, to 0.14. The state that counts as parallel spins has a net moment of 0.19 μB per formula unit, though part of that state's own spin density is opposed, so that its absolute value adds up to 0.67. DFT often gives a metal weak moments that the real one lacks, so this one's may not be real."]}, "run_times": {"relaxation_and_ground_state": ["The learned potential PET-MAD, first guess at the structure, which DFT may not use (6 atoms): 8 s on 4 vCPUs (AMD EPYC).", "r²SCAN single point, 7 runs (6 atoms): from 15 s (144 k-points, light settings) to 79 s (144 k-points, spin-polarised, light settings) on 4 vCPUs (Intel Xeon), summing to 6.4 min.", "r²SCAN single point, 2 runs (12 atoms, 72 k-points, spin-polarised, light settings): 40 to 54 s each on 16 vCPUs (Intel Xeon).", "r²SCAN relaxation, 3 runs (6 atoms): from 34 s (400 k-points, 5 steps) to 2.0 min (400 k-points, spin-polarised, 4 steps) on 16 vCPUs (Intel Xeon), summing to 3.7 min.", "r²SCAN single point, 18 runs (spin-polarised): from 46 s (6 atoms, 80 k-points, light settings) to 16 min (12 atoms, 200 k-points) on 4 vCPUs (Intel Xeon), summing to 80 min.", "r²SCAN relaxation (12 atoms, 80 k-points, spin-polarised, 5 steps): 6.2 min on 4 vCPUs (Intel Xeon).", "r²SCAN relaxation (12 atoms, 200 k-points, spin-polarised, 4 steps): 5.8 min on 16 vCPUs (Intel Xeon).", "r²SCAN single point with band energies (12 atoms, 200 k-points, bands at 114 k-points, spin-polarised): 9.7 min on 4 vCPUs (Intel Xeon).", "Together these used 9.8 vCPU-hours."]}}